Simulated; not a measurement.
{"formula": "SrSn2F11", "space_group": "Cmmm", "property": "orbital make-up of the electronic states", "method": {"name": "r²SCAN, with Löwdin's projections of the states", "program": "our DFT code", "known_error": "In our tests on 61 crystals, our DFT code and VASP agreed within 0.05 eV on a centre and 1 point on a share nine times in ten, but another choice of orbitals often changes a share by 10 to 60% of itself, and typically moves a centre by 0.1 eV, or by 0.3 for an early metal's d and 0.7 for a metal's p."}, "notes": ["Our DFT code projects the states on free atoms' orbitals, made orthogonal by Löwdin's method, and our own script averages over energy, so counts and shares are approximate.", "A shell's centre is the mean energy of the middle 80% of its filled states, over all its element's atoms, and its marks are the means around their 10% and 90% points. Its count includes its share of the bonds, so a formally empty shell has one too.", "What a shell has below the lowest energy that is counted, as in the 2s bands of N, O and F, is left out, so its count can be short.", "Energies are from the valence-band top, and states are counted down to −12 eV, or −17 for Sn 5s. A shell may have gaps between its marks, so its centre is a mean and needn't be a level. Weight in a distant band can pull a mark far out, and the centre too.", "The shares of the highest filled and the lowest empty state are means over any states that are degenerate with them. Those within 0.3 eV can differ, since a flatter band nearby can outweigh that state.", "The rest of the states lies in shells that aren't named, such as most elements' outer s, or in no orbital, as between the atoms. Most metals' empty p shells aren't projected on, so their neighbours' counts and shares take in part of that weight.", "The empty d shell of Sr is projected on for the shares, and not for the counts.", "The d shell of Sr is wide enough to take in part of the neighbours' states, so its weight in the filled states can be too high.", "These states are calculated without spin–orbit coupling, which would split Sn 5p.", "The remaining notes are on the crystal's structure and ground state.", "Where the moments lie on non-metals, the gap in r²SCAN can be far narrower than a hybrid functional's.", "r²SCAN can choose the wrong magnetic order, or give one to a crystal that really has none."], "caution": "The crystal's structure or ground state is in some doubt; see the notes after the results.", "structure": {"cell": {"a": 7.819, "b": 11.157, "c": 5.564}, "sites": [["Sr", "2a", 0, 0, 0], ["Sn", "4f", 0.25, 0.25, 0.5], ["F", "2c", 0.5, 0, 0.5], ["F", "4j", 0, 0.3065, 0.5], ["F", "16r", 0.1865, 0.1342, 0.2555]], "relaxed_in": "r²SCAN", "starting_structure": "a calculated one from the Alexandria database"}, "values": {"filled_shells": {"Sn 5s": {"electrons_per_atom": 0.5, "centre_eV": -5.71, "lower_mark_eV": -6.4, "upper_mark_eV": -3.8}, "Sn 5p": {"electrons_per_atom": 0.6, "centre_eV": -3.16, "lower_mark_eV": -5.1, "upper_mark_eV": -1.3}, "F 2p": {"electrons_per_atom": 5.6, "centre_eV": -1.53, "lower_mark_eV": -3.8, "upper_mark_eV": -0.5}}, "shares_within_0.3_eV_of_the_valence_band_top_percent": {"F 2p": 99}, "shares_within_0.3_eV_of_the_conduction_band_bottom_percent": {"F 2p": 98, "Sn 5p": 1, "the rest": 1}, "shares_of_the_highest_filled_state_percent": {"F 2p": 100}, "shares_of_the_lowest_empty_state_percent": {"F 2p": 98, "Sn 5s": 1, "the rest": 1}, "other_spins_edge_below_the_valence_band_top_eV": 0.0, "other_spins_edge_above_the_conduction_band_bottom_eV": 3.09, "top_and_bottom_have_opposite_spins": false}, "ground_state": {"method": "r²SCAN", "program": "our DFT code", "energy_above_hull_meV_per_atom": 41, "magnetic_order": "ferromagnetic", "kind_of_order_is_decided_in_this_method": false}, "notes_on_the_results": {"notes": ["The remaining notes are on the crystal's structure and ground state.", "The crystal's relaxation moved far from the starting structure.", "The crystal's relaxation began in space group Ibam with 28 atoms in the primitive cell, and ended within 0.03 Å of the higher symmetry of space group Cmmm.", "The magnetic order is undecided, since the lowest states are too close to rank with confidence."]}, "run_times": {"this_property": ["Our DFT code, r²SCAN single point with density of states, 2 runs (28 atoms, 4×4×4 k-mesh, 9×9×9 k-mesh for the density of states, spin-polarised): 2.1 to 2.5 min each on 16 vCPUs (AMD EPYC).", "Of these, the runs added for the analysis of the shells (methods run: r²SCAN) used 41 vCPU-minutes.", "Of these, the runs added for the analysis of the band edges (methods run: r²SCAN) used 34 vCPU-minutes.", "A calculation may also rest on runs that weren't added for it."]}}